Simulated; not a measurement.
{"material": "amorphous Si₆₀C₄₀ at 2.266 g/cm³", "nominal_atomic_percent": {"C": 40.0, "Si": 60.0}, "how_its_cells_were_made": "Learned potentials (NEPs) cooled 6 melts of about 100 atoms (starting temperature 3200 to 3500 K) at 28 to 470 K/ps, at the stated density. Of several coolings of each, the amorphous one of lowest energy was annealed by the learned potential PET-MAD. The amorphous ones were 5 from the NEP fitted to PBEsol. VASP, in r²SCAN+rVV10 without spin, then relaxed each glass's atoms at 0 K. Springs hindered gas molecules from forming while it was hot. The density is an input. So fast a quench leaves far more dangling bonds than a real film has, and the composition may really crystallise or unmix.", "remarks": ["Some of these results are doubtful; see the notes after them."], "cells": 3, "density": {"method": "It's an input.", "g_per_cm3": 2.27}, "pressure": {"method": "The static pressure at that density, in r²SCAN+rVV10 by our DFT code.", "known_error": "It was within 1.5 GPa of VASP's in 19 films. It depends on the quench, and isn't a prediction of a deposited film's stress.", "gpa": -7.7}, "thermal_conductivity": {"method": "Calculated by the harmonic theory of Allen and Feldman, in r²SCAN+rVV10 without spin, by our plane-wave PAW DFT code. That relaxed each cell's atoms again at its volume, to 0.003 eV/Å, and found its force constants by perturbation theory, at 500 eV and the k-point (¼, ¼, ¼). They were interpolated to 4×4×4 wavevectors. The long-ranged forces of the Born charges are left out in every cell, where the filled and empty levels at that k-point, which may be a defect's, lie within 0.5 eV, and the levels there are smeared by 0.05 eV. A mode's diffusivity sums its couplings to the others by the heat flux, and we gave that sum's delta function a Gaussian's standard deviation of 1.4 meV, which is four spacings of the lower half of the modes. The modes have Bose–Einstein statistics, and the structure is frozen at every temperature. Anharmonicity, the long free paths of sound waves, any electrons' heat and a film's interfaces are left out.", "known_error": "It failed its check, and can read far too low. For 17 films of silicon nitride, silicon and carbon at room temperature, it gave a median 0.7 of the measured value, and 0.4 to 1.0 for eight in ten. It told them apart no better than one constant does. Hydrogenated silicon came out at a third of the measured value, and a bulk diamond-like carbon at under a tenth. Three carbon films read 0.8 to 1.5 at room temperature, and 0.4 to 0.9 at 100 K.", "numerical_tests": "In tests on ten networks' cells, more k-points moved the value at 300 K by 1% or less, and the Born charges' forces by up to 3%. Twice the atoms raised silicon's by 11%. VASP's force constants, with our own sum, agreed within about 1% in one cell.", "cautions": ["Some of these results are doubtful; see the notes after them."], "at_300_k_w_per_m_k": 0.816, "its_standard_error_over_the_cells": 0.02, "by_cell_at_300_k_w_per_m_k": {"1": 0.865, "2": 0.799, "3": 0.783}, "thermal_diffusivity_at_300_k_mm2_per_s": 0.47, "by_temperature_w_per_m_k": {"100 K": 0.385, "150 K": 0.568, "200 K": 0.687, "250 K": 0.764, "300 K": 0.816, "400 K": 0.876, "500 K": 0.908, "600 K": 0.927}, "notes_on_the_results": {"cautions": ["In every cell, halving or doubling the Gaussian changes the value at 100 K by 14 to 19%."]}}, "minimum_thermal_conductivity": {"method": "Cahill and Pohl's formula, for comparison, with the speeds of sound from Voigt's averages of VASP's r²SCAN+rVV10 elastic constants. For those a learned potential proposed how the ions follow a strain.", "known_error": "For 17 films, the value at 300 K was a median 0.75 of the measured one, and 0.55 to 1.5 for eight in ten. It told them apart no better than one constant does.", "longitudinal_and_transverse_speeds_km_per_s": [8.14, 5.29], "at_300_k_w_per_m_k": 1.3, "at_high_temperature_w_per_m_k": 1.6}, "thermodynamics": {"method": "Our harmonic sums over the same r²SCAN+rVV10 modes of our DFT code, at constant volume.", "known_error": "They weren't checked against measurements. They leave out anharmonicity, expansion, the glass transition and the configurational entropy.", "heat_capacity_j_per_g_k": {"100 K": 0.217, "150 K": 0.395, "200 K": 0.548, "250 K": 0.67, "300 K": 0.765, "400 K": 0.894, "500 K": 0.971, "600 K": 1.02}, "vibrational_entropy_at_300_k_j_per_k_and_mole_of_atoms": 13.5, "zero_point_energy_mev_per_atom": 87.1}, "vibrations": {"method": "Our sums over the same harmonic r²SCAN+rVV10 modes and Allen–Feldman diffusivities of our DFT code, with the cells pooled. A participation ratio is 1 where all atoms share a mode's energy equally.", "known_error": "They weren't checked against measurements. In four cells of various glasses, VASP's wavenumbers agreed within about 5 cm⁻¹ (root mean square). So small a cell describes the lowest band poorly, and overstates a localised mode's participation ratio.", "columns": ["per cent of the modes", "their mean diffusivity in mm²/s", "per cent of the conductivity at 300 K", "their mean participation ratio at Γ"], "by_wavenumber_per_cm": {"0 to 100": [1.5, 2.673, 12.4, 0.06], "100 to 200": [10.3, 0.804, 25.4, 0.32], "200 to 300": [17.6, 0.563, 28.1, 0.42], "300 to 400": [16.6, 0.469, 19.9, 0.42], "400 to 500": [12.8, 0.316, 9.0, 0.36], "500 to 600": [10.3, 0.134, 2.6, 0.25], "600 to 700": [10.1, 0.075, 1.2, 0.14], "700 to 800": [11.1, 0.075, 1.0, 0.14], "800 to 900": [6.3, 0.052, 0.3, 0.09], "900 to 1000": [2.6, 0.012, 0.0, 0.03], "1000 to 1100": [0.7, 0.003, 0.0, 0.02], "1400 to 1500": [0.1, 0.0, 0.0, 0.02]}}, "notes_on_the_results": {"remarks": ["1 of the 6 melts ended with crystallites or stacked layers, and is left out.", "At this density 2 of the 6 melts ended with a large hole, or with no network that runs through the cell in all three directions, and are left out.", "The cells that count have small voids, as 4% of their volume lies over 2.5 Å from any atom."]}, "run_times": ["r²SCAN+rVV10 relaxation, perturbation theory and Allen–Feldman sums in our DFT code, 3 runs (100 atoms): 554 to 664 s each on 16 vCPUs (AMD EPYC)."]}